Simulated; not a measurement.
{"formula": "AgCoF4", "space_group": "C2/m", "property": "band gap", "method": {"name": "HSE06, without phonons or spin–orbit coupling", "program": "dft", "known_error": "In our tests on 44 magnetic insulators of 3d metals, HSE06 missed the measured gap, mostly an edge of absorption, by 0.7 eV on average, and was usually too wide."}, "notes": ["Whether the gap is direct is judged in the zone of the magnetic cell, which is twice as large as the crystal's primitive cell and folds its bands.", "The remaining notes are on the crystal's structure and ground state.", "r²SCAN+U can choose the wrong magnetic order, or give one to a crystal that really has none."], "caution": "The crystal's structure or ground state is in some doubt; see the notes after the results.", "structure": {"cell": {"a": 11.753, "b": 3.894, "c": 8.283, "beta": 120.92}, "sites": [["Ag", "4i", 0.1544, -0.5, 0.11], ["Co", "4i", -0.0072, 0, 0.6804], ["F", "4i", 0.1439, 0, 0.2767], ["F", "4i", 0.1378, 0, 0.9327], ["F", "4i", 0.1207, 0, 0.601], ["F", "4i", 0.5055, 0, 0.3097]], "relaxed_in": "r²SCAN+U (U = 2.3 eV on Co)", "starting_structure": "a calculated one from the Alexandria database"}, "values": {"band_gap_eV": 2.18, "gap_type": "indirect, but nearly direct", "least_direct_gap_eV": 2.19, "sizes_of_the_largest_moments_within_atomic_spheres_μB": {"Co": 3.12, "F": 0.18}}, "ground_state": {"method": "r²SCAN+U", "program": "dft", "energy_above_hull_meV_per_atom": 29, "band_gap_eV": 0.81, "magnetic_order": "antiferromagnetic"}, "notes_on_the_results": {"notes": ["The remaining notes are on the crystal's structure and ground state.", "The crystal's relaxation moved far from the starting structure.", "The crystal lies 29 meV per atom above another structure of this formula, one built by analogy with a form of AgPdF₄, in space group P2_1/c."]}, "run_times": {"this_property": ["HSE06 single point with band energies (24 atoms, 24 k-points, bands at 7 k-points, spin-polarised): 79 s on 16 vCPUs (AMD EPYC)."]}}